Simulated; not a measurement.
{"formula": "LaMg3Pd2", "space_group": "P6/mmm", "property": "optical response and colour of a metal", "method": {"name": "r²SCAN", "program": "dft", "known_error": "In our tests on 21 metals, its reflectance near 633 nm missed the measured one by 4 percentage points in the median, but by 19 to 28 in copper, TiN and AuAl₂, and in an earlier test by 38 in VN."}, "notes": ["The spectrum is that of independent particles, without local fields or spin–orbit coupling. The free electrons' damping isn't calculated, but taken as 0.1 eV. The transitions between bands are smeared by 0.1 eV, and their lifetimes, which would smooth peaks and dips, are left out.", "A reflectance is a flat surface's at normal incidence, and the colour is that of its mirror reflection in daylight. They and ε are means over polarisations. The film is free-standing and has that mean ε, and the sunlight is AM1.5G. The sphere is far smaller than the wavelength, and a value for a range is a mean over photon energy.", "r²SCAN misplaces the f levels of La, so the transitions from or to them are unreliable.", "The lowest plasmon is taken as the first energy at which ε₁ rises through zero with an ε₂ under 2, or under 5 if that zero is sharp. The strongest peak of energy loss can lie far higher. Over 8 eV ε₁ often grazes zero, so the plasmon can be many eV wide, and another zero could have counted. Its energy hasn't been tested against measurement."], "structure": {"cell": {"a": 9.972, "c": 4.455}, "sites": [["La", "1a", 0, 0, 0], ["La", "2d", "1/3", "2/3", 0.5], ["Mg", "3f", 0.5, 0, 0], ["Mg", "6k", 0.2986, 0, 0.5], ["Pd", "6l", 0.1831, 0.3662, 0]], "relaxed_in": "r²SCAN", "starting_structure": "a calculated one from the Alexandria database"}, "values": {"unscreened_plasma_energy_of_free_electrons_eV": 3.81, "least_unscreened_plasma_energy_over_polarisations_eV": 3.23, "polarisation_of_plasmon_and_onset": "along c", "lowest_plasmon_eV": 10.47, "interband_onset_eV": null, "reflectance_percent": {"450 nm": 52, "550 nm": 62, "633 nm": 67, "650 nm": 69}, "permittivity_at_633_nm": {"ε1": -10, "ε2": 11}, "interband_ε2": {"0.5 eV": 129, "0.75 eV": 60, "1 eV": 36, "1.25 eV": 26, "1.5 eV": 18, "2 eV": 10, "3 eV": 7.7, "5 eV": 4.7}, "plasmonic_quality_−ε1/ε2_at_633_nm": 0.93, "colour_CIELAB": {"L*": 83, "a*": 1, "b*": 9, "C*": 9}, "sunlight_absorbed_by_an_opaque_piece_percent": 31, "daylight_through_a_10_nm_film_percent": 39, "width_of_hyperbolic_range_eV": 0.0, "absorption_of_a_small_sphere_in_water_um2_per_um3": {"400 to 700 nm": 28, "700 to 1350 nm": 4.2}, "mean_interband_ε2_from_800_to_2500_nm": 46}, "ground_state": {"method": "r²SCAN", "program": "dft", "energy_above_hull_meV_per_atom": 20, "magnetic_order": "none"}, "notes_on_the_results": {"notes": ["The free electrons' plasma energy is 3.81 eV (3.2 across c and 4.7 along c). The plasmon is given for light polarised along c, where the crystal conducts best. With the transitions between bands, the lowest plasmon lies at 10.47 eV, where that polarisation's ε₁ rises through zero and ε₂, with the free electrons' part, is 1.1.", "For light polarised along c, the ε₂ of the transitions between bands is already over 1 at 0.3 eV, the lowest energy that is looked at, so no onset is given. A clear window, in which it stays under 1 just above the plasmon, is looked for only where the plasmon lies under 5 eV.", "At 633 nm, depending on the polarisation, it reflects 66% across c and 70% along c, a contrast of 4 points.", "The absorption of a small sphere of it in water has no strong, clear peak between 0.5 and 5 eV, but rises to 114 μm² per μm³ by 5 eV. The sphere's plasmon needs ε₁ near −3.5 and a small ε₂."]}, "run_times": {"this_property": ["r²SCAN single point with independent-particle optics (18 atoms, 250 k-points, 294 bands, k·p interpolation between the k-points): 5.0 min on 4 vCPUs (Intel Xeon)."]}}